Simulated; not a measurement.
{"formula": "BiSiTe3", "space_group": "P-31m", "property": "electric field gradients and quadrupole couplings", "method": {"name": "r²SCAN+rVV10", "program": "dft", "known_error": "In our tests on 74 crystals, 83 quadrupole couplings of various elements lay typically 10% from the measured ones, and within 25% four times in five, though small ones can be far off."}, "notes": ["The gradients are for atoms at rest. Vzz is the tensor's principal value of largest size. A coupling is the size of eQVzz/h, for the isotope's tabulated quadrupole moment Q (Stone, IAEA, INDC(NDS)-0833, 2021, and for Bi arXiv:2503.19488). The gradients are calculated with harder PAW data than usual, which can change the gradients at elements other than Bi by about a tenth.", "Spin–orbit coupling is left out, which can move the gradients at and beside Bi and Te. In our tests it moved some heavy elements' by next to nothing, and Bi's in Bi₂Se₃ by over half.", "The remaining notes are on the crystal's structure and ground state.", "The ground state's two gaps alone don't show whether spin–orbit coupling has inverted the bands.", "Without spin–orbit coupling, the gap in r²SCAN+rVV10 of a compound of Pb, Bi or Po can be far wider than the real one, as it is in PbTe and Bi₂Te₃.", "With spin–orbit coupling a gap in r²SCAN+rVV10 is usually too narrow, unless the bands are inverted, so it needn't be nearer the real one than the gap without."], "structure": {"cell": {"a": 7.294, "c": 7.307}, "sites": [["Bi", "2c", "1/3", "2/3", 0], ["Si", "2e", 0, 0, 0.1583], ["Te", "6k", 0.3265, 0, 0.2724]], "relaxed_in": "r²SCAN+rVV10", "starting_structure": "a calculated one, made by putting other elements into a structure from the Materials Project or the Crystallography Open Database and relaxing it with the learned potential PET-OMat"}, "values": {"sites": {"Bi": {"Vzz_1e21_V_per_m2": 7.64, "asymmetry": 0.0, "Vzz_axis": "along c", "isotope": "209Bi", "quadrupole_coupling_size_MHz": 78.0, "highest_NQR_line_MHz": 13.0}, "Si": {"Vzz_1e21_V_per_m2": -2.66, "asymmetry": 0.0}, "Te": {"Vzz_1e21_V_per_m2": 31.2, "asymmetry": 0.25}}}, "ground_state": {"method": "r²SCAN+rVV10", "program": "dft", "energy_above_hull_meV_per_atom": 0, "magnetic_order": "none"}, "notes_on_the_results": {"notes": ["By Löwdin's projections, Bi's p orbital along the axis of Vzz holds 0.83 electrons, and the two across it 0.88 each on average. These counts move charge from anions to cations, so they compare only between sites with like neighbours, and to about 0.03 electron. So small an imbalance says little about the gradient."]}, "run_times": {"this_property": ["r²SCAN+rVV10 single point with electric field gradients (10 atoms, 5×5×5 k-mesh, 800 eV cutoff): 38 s on 4 vCPUs (Intel Xeon).", "r²SCAN+rVV10 single point (10 atoms, 5×5×5 k-mesh): 16 s on 4 vCPUs (Intel Xeon).", "Together these used 3.6 vCPU-minutes."]}}